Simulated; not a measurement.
{"title": "Si₄H₁₀(g) → Si₂H₅* + Si₂H₅*, at whichever two nearby dimer atoms give the lowest path (bare Si and bare Si) on Si(001)-2×1", "sort": "dissociative adsorption", "process": "epitaxy on Si from the vapour, or its doping, pretreatment or contamination", "equation": "Si₄H₁₀(g) → Si₂H₅* + Si₂H₅*", "surface": "Si(001)-2×1: rows of dimers, eight to a cell. It is clean. The site is whichever two nearby dimer atoms give the lowest path (Si and Si), which are bare. In the equation, * marks a group on the surface.", "molecules": ["n-tetrasilane"], "series": [{"series": "dissociative adsorption, as the reaction changes (crystal: Si; face: (001)-2×1; cover of the other sites: none; at whichever two nearby dimer atoms give the lowest path (bare Si and bare Si))", "what_changes": "the reaction", "here": "Si₄H₁₀(g) → Si₂H₅* + Si₂H₅*"}, {"series": "dissociative adsorption, as the crystal changes (reaction: Si₄H₁₀(g) → Si₂H₅* + Si₂H₅*; face: (001)-2×1; cover of the other sites: none; site: whichever two nearby dimer atoms give the lowest path)", "what_changes": "the crystal", "here": "Si, at whichever two nearby dimer atoms give the lowest path (bare Si and bare Si)"}], "method": {"slab": "The slab has 7 atomic layers, and was built at the bulk's r²SCAN+rVV10 lattice constants. Its lowest two layers are held, as is the underside's ending of H. The top's reconstruction and cover were chosen, and weren't tested against others. For this record DFT relaxed all but the 64 held atoms of the slab's 144 (Si₁₁₂H₃₂), in a periodic cell of 15.37 by 15.37 Å at 90° (2.36 nm²) that is 30 Å high.", "dft": "Plane-wave PAW DFT in our DFT code, with a cutoff of 510 eV (around which the plane waves fade out), the single k-point (0.25, 0.25), Gaussian smearing of 0.02 eV and a dipole correction. Each gas is one molecule in a box, at the same cutoff. Structures were converged on r²SCAN+rVV10's own forces, to 0.03 eV/Å unless a doubt says otherwise, by our optimiser, in which a learned potential only chooses the next point. Each energy is then a single point with a search for lower electronic states, magnetic ones included. The values in HSE06-D3(BJ), rev-vdW-DF2 and RPBE are such single points on r²SCAN+rVV10's structures, and not those methods' own minima or saddles. RPBE has no dispersion term, so can put a state that dispersion binds, as it does a large adsorbed molecule, far too high.", "search": "Paths were searched with the potential PET-MAD (PET-MAD-S 1.6, learned from r²SCAN without spin), with D3(BJ) added. From 10 choices of reacting atoms it relaxed 448 poses with the bonds half made, tried to climb from 70 of them to saddles, and drove the bonds from 40 other starts, and found 17 paths, repeats included. The choices were of these sorts: the two halves go to the two atoms of one dimer; the two halves go to neighbouring atoms of two dimers in one row; the two halves go to facing atoms of two dimer rows; the two halves go to opposite ends of two neighbouring dimers. 7 of the lowest paths were then tried in DFT. The record gives one that runs downhill from the gas if there is one, and otherwise the lowest, preferring those without side reactions. Each saddle has a negative curvature in DFT, and was followed down on both sides. A lower path, or another reaction altogether, may exist. Any barrier between the gas and the path's start wasn't searched for in DFT.", "zero_point_terms": "They are harmonic, from the vibrations of 20 atoms at and around the reacting bonds, with all the others held. Each is for r²SCAN+rVV10's own states, and needn't suit a method whose value is between others. ", "warnings": "The optimiser's points go through the program's interface for dynamics, which can warn of a trajectory's energy whenever the search jumps to an unrelated structure. A real change of electronic state at a given structure shows against its single point, and is then listed as a doubt."}, "known_errors": ["This sort of step missed our check against measurements. Against 3 measured activation energies of hydrides' and HCl's sticking on Si(001) and Ge(001), with zero-point terms added and the lowest of our mechanisms for each, r²SCAN+rVV10 was off by 0.33 eV on average (98% of their mean size), and too low in each. On the same structures the error was 0.26 eV (77%) in HSE06-D3(BJ), 0.21 eV (62%) in rev-vdW-DF2, 0.19 eV (57%) in RPBE. An apparent activation energy of sticking is only a rough measure of the saddle's energy from the gas.", "In 94 random steps of this kind, a second search with two to four times the tries found a path more than 0.1 eV lower, or one with no barrier, in 6, where barriers averaged 1.0 eV. Six slower ones hadn't ended, and neither search can find a mechanism that wasn't among its routes.", "On our structures, mostly of non-metals, VASP's single points repeated 133 of r²SCAN+rVV10's barriers to 0.008 eV on average (1% of their mean size), and 159 reaction energies to 0.012 eV (1%). A finer k-mesh moved such values by under 0.01 eV on average (under 1%), and by 0.17 eV at most.", "Energies are electronic ones, extrapolated to no smearing, with no zero-point, thermal or entropy terms and no spin–orbit coupling. They hold for this slab and coverage, and the slab's size wasn't varied for this case."], "doubts": ["Some of these results are doubtful; see the notes after them."], "reacting_bonds": {"site_and_mechanism": "the two halves go to the two atoms of one dimer", "bonds_to_form": ["Si145–Si12", "Si146–Si11"], "bonds_to_break": ["Si145–Si146"]}, "outcome": "One saddle was found on the path.", "values": [{"quantity": "barrier", "definition": "The energy of the saddle less that of the adsorbed complex. The path itself starts 0.09 eV above the latter, and no barrier between those two was calculated.", "eV": {"r²SCAN+rVV10": 0.4, "HSE06-D3(BJ)": 0.41, "rev-vdW-DF2": 0.42, "RPBE": 0.46}, "agreement": "The slab's 3 methods with dispersion span 0.02 eV, or 5% of r²SCAN+rVV10's value.", "zero_point_term_to_add_eV": {"r²SCAN+rVV10": -0.02}}, {"quantity": "saddle's energy from the gas", "definition": "The energy of the saddle less that of the reactants apart. It's negative where the saddle lies below the gas's level.", "eV": {"r²SCAN+rVV10": -0.58, "HSE06-D3(BJ)": -0.88, "rev-vdW-DF2": -0.51, "RPBE": 0.63}, "agreement": "The slab's 3 methods with dispersion agree on the sign, and span 0.37 eV, or 64% of r²SCAN+rVV10's value. RPBE, without dispersion, has the opposite sign to r²SCAN+rVV10.", "zero_point_term_to_add_eV": {"r²SCAN+rVV10": -0.02}}, {"quantity": "reverse barrier", "definition": "The energy of the saddle less that of the path's end.", "eV": {"r²SCAN+rVV10": 2.31, "HSE06-D3(BJ)": 2.37, "rev-vdW-DF2": 2.19, "RPBE": 2.12}, "agreement": "The slab's 3 methods with dispersion span 0.18 eV, or 8% of r²SCAN+rVV10's value.", "zero_point_term_to_add_eV": {"r²SCAN+rVV10": -0.06}}, {"quantity": "largest rise", "definition": "Each method's own largest rise from one state to a later one, between the reactants and the products, among the states that it calculated. In r²SCAN+rVV10 it's from the adsorbed complex to the saddle.", "eV": {"r²SCAN+rVV10": 0.4, "HSE06-D3(BJ)": 0.41, "rev-vdW-DF2": 0.42, "RPBE": 0.63}, "agreement": "The slab's 3 methods with dispersion span 0.02 eV, or 5% of r²SCAN+rVV10's value.", "zero_point_term_to_add_eV": {"r²SCAN+rVV10": -0.02}}, {"quantity": "adsorption energy", "definition": "The energy of the adsorbed complex less that of the reactants apart. It's negative where the gas binds, before it reacts. Only places near the reacting sites were searched.", "eV": {"r²SCAN+rVV10": -0.98, "HSE06-D3(BJ)": -1.29, "rev-vdW-DF2": -0.94, "RPBE": 0.18}, "agreement": "The slab's 3 methods with dispersion agree on the sign, and span 0.35 eV, or 36% of r²SCAN+rVV10's value. RPBE, without dispersion, has the opposite sign to r²SCAN+rVV10.", "zero_point_term_to_add_eV": {"r²SCAN+rVV10": 0.01}}, {"quantity": "reaction energy", "definition": "The energy of the path's end less that of the reactants apart. It's negative where the step releases energy. The product is the minimum in which this path ends, and may not be the lowest.", "eV": {"r²SCAN+rVV10": -2.9, "HSE06-D3(BJ)": -3.25, "rev-vdW-DF2": -2.7, "RPBE": -1.48}, "agreement": "The slab's 3 methods with dispersion agree on the sign, and span 0.55 eV, or 19% of r²SCAN+rVV10's value. RPBE, without dispersion, has the same sign as r²SCAN+rVV10.", "zero_point_term_to_add_eV": {"r²SCAN+rVV10": 0.04}}, {"quantity": "reaction energy to the lowest product found", "definition": "The same equation's energy, to the lowest product of a separate search over sites and conformers, which a learned potential proposed and DFT relaxed. No path to that product was calculated. This case's series take this value. Its route or site, before it relaxed: the two halves go to the two atoms of one dimer. In it Si11 is bonded to Si146, Si23, Si27 and Si12; Si12 is bonded to Si145, Si28, Si24 and Si11; Si145 is bonded to H157, H158, Si12 and Si153; Si146 is bonded to H151, H152, Si11 and Si147.", "eV": {"r²SCAN+rVV10": -2.96, "HSE06-D3(BJ)": -3.26, "rev-vdW-DF2": -2.75, "RPBE": -1.52}, "agreement": "The slab's 3 methods with dispersion agree on the sign, and span 0.51 eV, or 17% of r²SCAN+rVV10's value. RPBE, without dispersion, has the same sign as r²SCAN+rVV10."}], "rate_constants": {"about": "log₁₀ of rates in s⁻¹ over one saddle at one site, by harmonic transition-state theory. Each takes its method's energies, and r²SCAN+rVV10's quantum vibrations of the atoms that the zero-point terms cover, with those under 50 cm⁻¹ raised to that. The spread is that of the methods with dispersion. It isn't the whole error, since tunnelling, other paths, anharmonic motion and the other atoms' entropy are left out. None is given where a barrier is too low for the theory, or from a molecule that the method binds by under 3kT. They haven't been checked against measurements, and aren't rates of growth or etching.", "tables": [{"of": "From the gas over the saddle. It's for a free site and an ideal gas at 1 Torr, and holds while adsorbed molecules mostly desorb again. None is given where they would mostly fill the site. ", "rates": [{"celsius": 400, "log10_per_second": {"r²SCAN+rVV10": 3.0, "HSE06-D3(BJ)": null, "rev-vdW-DF2": 2.5, "RPBE": -6.1}}, {"celsius": 600, "log10_per_second": {"r²SCAN+rVV10": 2.1, "HSE06-D3(BJ)": 3.8, "rev-vdW-DF2": 1.7, "RPBE": -4.9}, "spread_in_decades": 2.1}, {"celsius": 800, "log10_per_second": {"r²SCAN+rVV10": 1.6, "HSE06-D3(BJ)": 3.0, "rev-vdW-DF2": 1.3, "RPBE": -4.1}, "spread_in_decades": 1.7}, {"celsius": 1000, "log10_per_second": {"r²SCAN+rVV10": 1.3, "HSE06-D3(BJ)": 2.4, "rev-vdW-DF2": 1.0, "RPBE": -3.5}, "spread_in_decades": 1.4}]}, {"of": "From the adsorbed complex over the saddle. The molecule can desorb instead, so this doesn't rank gases by how readily they react.", "rates": [{"celsius": 400, "log10_per_second": {"r²SCAN+rVV10": 9.4, "HSE06-D3(BJ)": 9.4, "rev-vdW-DF2": 9.3, "RPBE": null}, "spread_in_decades": 0.1}, {"celsius": 600, "log10_per_second": {"r²SCAN+rVV10": 10.1, "HSE06-D3(BJ)": 10.0, "rev-vdW-DF2": 9.9, "RPBE": null}, "spread_in_decades": 0.2}, {"celsius": 800, "log10_per_second": {"r²SCAN+rVV10": 10.5, "HSE06-D3(BJ)": 10.4, "rev-vdW-DF2": 10.4, "RPBE": null}, "spread_in_decades": 0.1}, {"celsius": 1000, "log10_per_second": {"r²SCAN+rVV10": 10.8, "HSE06-D3(BJ)": 10.7, "rev-vdW-DF2": 10.7, "RPBE": null}, "spread_in_decades": 0.1}]}, {"of": "Backwards from the path's end over the saddle.", "rates": [{"celsius": 400, "log10_per_second": {"r²SCAN+rVV10": -4.6, "HSE06-D3(BJ)": -5.0, "rev-vdW-DF2": -3.6, "RPBE": -3.1}, "spread_in_decades": 1.4}, {"celsius": 600, "log10_per_second": {"r²SCAN+rVV10": -0.7, "HSE06-D3(BJ)": -1.0, "rev-vdW-DF2": 0.0, "RPBE": 0.4}, "spread_in_decades": 1.0}, {"celsius": 800, "log10_per_second": {"r²SCAN+rVV10": 1.8, "HSE06-D3(BJ)": 1.5, "rev-vdW-DF2": 2.3, "RPBE": 2.7}, "spread_in_decades": 0.8}, {"celsius": 1000, "log10_per_second": {"r²SCAN+rVV10": 3.4, "HSE06-D3(BJ)": 3.2, "rev-vdW-DF2": 3.9, "RPBE": 4.2}, "spread_in_decades": 0.7}]}]}, "notes": ["HSE06-D3(BJ)'s values are less sure, since the program warned of the surface before the step, the saddle, the path's end and the adsorbed complex (dispersion reference change)."], "states": {"about": "All of these are r²SCAN+rVV10's, unless a key names another method. An atom's number is its place in the cell, and a bonded neighbour is any atom within about 1.3 times the sum of the covalent radii, which at a saddle can be a mere contact. Energies count from the surface before the step, with any arriving gas far away. An imaginary wavenumber is from DFT's curvature along a direction that the optimiser's model gave, so its size is a lower limit. Bader's charges are left out where their basins were doubtful, and on a slab with covalent bonds between like atoms, where their signs can mislead. Löwdin's are on another scale, and are too positive by the electrons that their orbitals miss, as their mean shows. A slab's gap and edges are those of the whole thin slab at its k-points, surface states and underside included, so they aren't the material's own. Those points omit Γ, so they can overstate even the slab's gap, and serve only to compare states. Where a molecule has no bound empty level, its LUMO is a state of its box. The dipole is the whole cell's, and is positive where its positive end is on top.", "in_order": [{"state": "the surface before the step", "is": "a minimum", "bonded_neighbours_Å": {"Si11": "Si12 2.34, Si23 2.39, Si27 2.39", "Si12": "Si24 2.33, Si28 2.33, Si11 2.34"}, "loewdin_charges_e": {"Si11": -0.12, "Si12": 0.24, "mean of all atoms": 0.04}, "gap_eV": {"r²SCAN+rVV10": 0.58, "HSE06-D3(BJ)": 0.96}, "band_edges_from_the_vacuum_eV": {"r²SCAN+rVV10": {"highest_filled": -5.34, "lowest_empty": -4.76}, "HSE06-D3(BJ)": {"highest_filled": -5.51, "lowest_empty": -4.55}}, "dipole_e_Å": -0.33}, {"state": "the arriving gas", "is": "a molecule of Si₄H₁₀", "lengths_Å": {"Si145–Si146": 2.34}, "bonded_neighbours_Å": {"Si145": "H157 1.49, H158 1.49, Si153 2.34, Si146 2.34", "Si146": "H151 1.49, H152 1.49, Si147 2.34, Si145 2.34"}, "loewdin_charges_e": {"Si145": 0.24, "Si146": 0.24, "mean of all atoms": 0.05}, "homo_lumo_gap_eV": {"r²SCAN+rVV10": 5.79, "HSE06-D3(BJ)": 6.35}}, {"state": "the adsorbed complex", "is": "a minimum off the path, the lowest that was found with the gas whole, which may lie at another site", "energy_eV": -0.98, "lengths_Å": {"Si145–Si146": 2.34, "H148–Si7": 1.79, "H157–Si12": 1.8}, "bonded_neighbours_Å": {"Si7": "H148 1.79, Si23 2.34, Si19 2.35, Si8 2.39", "Si12": "H157 1.80, Si24 2.34, Si28 2.36, Si11 2.39", "Si145": "H158 1.49, H157 1.56, Si146 2.34, Si153 2.35", "Si146": "H152 1.48, H151 1.50, Si145 2.34, Si147 2.34", "H148": "Si147 1.56, Si7 1.79", "H157": "Si145 1.56, Si12 1.80"}, "loewdin_charges_e": {"Si7": 0.24, "Si12": 0.25, "Si145": 0.34, "Si146": 0.26, "H148": -0.07, "H157": -0.1, "mean of all atoms": 0.04}, "gap_eV": {"r²SCAN+rVV10": 0.63, "HSE06-D3(BJ)": 1.01}, "dipole_e_Å": 0.24, "other_bonds_since_the_reactants": "Si7–H148 and Si12–H157 formed"}, {"state": "the path's start", "is": "a minimum", "energy_eV": -0.89, "lengths_Å": {"Si145–Si12": 3.22, "Si146–Si11": 3.69, "Si145–Si146": 2.35}, "other_bonds_since_the_reactants": "Si7–H148 and Si12–H157 formed"}, {"state": "the saddle", "is": "a saddle", "energy_eV": -0.58, "lengths_Å": {"Si145–Si12": 2.6, "Si146–Si11": 2.52, "Si145–Si146": 2.5}, "angles_deg": {"Si146–Si145–Si12": 96, "Si145–Si146–Si11": 82}, "imaginary_wavenumber_per_cm": 138, "bonded_neighbours_Å": {"Si11": "Si23 2.39, Si27 2.40, Si12 2.43, Si146 2.52", "Si12": "H157 1.63, Si24 2.34, Si28 2.36, Si11 2.43, Si145 2.60", "Si145": "H158 1.50, H157 1.69, Si153 2.36, Si146 2.50, Si12 2.60", "Si146": "H152 1.50, H151 1.53, Si147 2.34, Si145 2.50, Si11 2.52"}, "loewdin_charges_e": {"Si11": 0.0, "Si12": 0.18, "Si145": 0.17, "Si146": 0.24, "mean of all atoms": 0.04}, "gap_eV": {"r²SCAN+rVV10": 0.59, "HSE06-D3(BJ)": 0.97}, "dipole_e_Å": -0.04, "other_bonds_since_the_reactants": "Si7–H148 and Si12–H157 formed"}, {"state": "the path's end", "is": "a minimum", "energy_eV": -2.9, "lengths_Å": {"Si145–Si12": 2.36, "Si146–Si11": 2.34, "Si145–Si146": 4.52}, "bonded_neighbours_Å": {"Si11": "Si146 2.34, Si23 2.36, Si27 2.37, Si12 2.42", "Si12": "Si145 2.36, Si24 2.36, Si28 2.37, Si11 2.42", "Si145": "H158 1.49, H157 1.49, Si153 2.35, Si12 2.36", "Si146": "H151 1.49, H152 1.49, Si11 2.34, Si147 2.35"}, "loewdin_charges_e": {"Si11": 0.04, "Si12": 0.02, "Si145": 0.24, "Si146": 0.27, "mean of all atoms": 0.04}, "gap_eV": {"r²SCAN+rVV10": 0.63, "HSE06-D3(BJ)": 1.01}, "dipole_e_Å": 0.03, "other_bonds_since_the_reactants": "Si7–H148 formed"}]}, "structures": {"about": "Positions in Å of the reacting groups and the atoms that hold them, with the vacuum along +z. The slab is periodic in its plane, so two bonded atoms may be printed a cell apart. The minima and saddles are r²SCAN+rVV10's.", "the path's start": "Si7 8.60 3.87 14.65; Si11 8.30 7.65 15.26; Si12 10.61 7.65 14.67; Si23 7.81 5.88 13.74; Si24 11.40 5.67 13.71; Si27 7.79 9.48 13.82; Si28 11.42 9.70 13.83; Si145 11.34 6.68 17.64; Si146 9.24 6.00 18.43; Si147 7.52 4.71 17.48; H148 7.94 3.80 16.29; H149 7.10 3.66 18.43; H150 6.36 5.48 17.00; H151 9.66 5.19 19.62; H152 8.53 7.20 18.94; Si153 13.15 5.17 17.74; H154 14.17 5.73 18.67; H155 12.67 3.87 18.25; H156 13.77 5.02 16.40; H157 11.37 7.34 16.23; H158 11.63 7.91 18.44", "the saddle": "Si7 8.63 3.85 14.72; Si11 8.46 7.67 15.11; Si12 10.86 7.65 14.79; Si23 7.84 5.83 13.72; Si24 11.44 5.63 13.75; Si27 7.76 9.55 13.80; Si28 11.42 9.71 13.78; Si145 10.84 7.07 17.32; Si146 8.35 6.87 17.50; Si147 7.12 4.92 17.07; H148 7.94 3.81 16.30; H149 6.78 4.09 18.26; H150 5.92 5.10 16.21; H151 8.85 6.46 18.89; H152 7.27 7.81 17.97; Si153 12.62 5.74 18.10; H154 13.44 6.49 19.09; H155 12.08 4.52 18.74; H156 13.47 5.38 16.94; H157 11.79 7.79 16.13; H158 10.87 8.38 18.04", "the path's end": "Si7 8.67 3.85 14.69; Si11 8.50 7.64 14.98; Si12 10.91 7.65 14.98; Si23 7.84 5.79 13.67; Si24 11.42 5.69 13.77; Si27 7.80 9.56 13.78; Si28 11.40 9.65 13.80; Si145 11.94 7.71 17.10; Si146 7.46 7.19 17.03; Si147 6.98 4.88 17.08; H148 8.11 4.05 16.40; H149 6.92 4.24 18.42; H150 5.76 4.54 16.29; H151 8.22 7.57 18.25; H152 6.11 7.82 17.10; Si153 13.30 5.86 17.60; H154 14.44 6.32 18.44; H155 12.53 4.84 18.36; H156 13.85 5.22 16.37; H157 12.79 8.94 17.11; H158 10.93 7.87 18.18"}, "notes_on_the_results": {"doubts": ["The program warned of the lowest product in HSE06-D3(BJ) (dispersion reference change)."]}, "run_times": ["relaxations with the learned potential PET-MAD and D3(BJ) (144 atoms): 34 s on 8 vCPUs (AMD EPYC).", "r²SCAN+rVV10 relaxation in our DFT code, with the learned potential PET-MAD choosing the steps, 14 runs (144 to 160 atoms): 44 to 1,037 s each on 16 vCPUs (AMD EPYC, Intel Xeon).", "r²SCAN+rVV10 single point in our DFT code, with a search for lower electronic states, 15 runs (144 to 158 atoms): 110 to 560 s each on 16 vCPUs (AMD EPYC, AMD EPYC 9755, Intel Xeon).", "search for the step's paths with the learned potential PET-MAD and D3(BJ) (158 atoms): 9,549 s on 16 vCPUs (Intel Xeon).", "r²SCAN+rVV10 relaxation of a molecule in our DFT code, with the learned potential PET-MAD choosing the steps (14 atoms): 49 s on 8 vCPUs (AMD EPYC).", "r²SCAN+rVV10 single point of a molecule in our DFT code, with a search for lower electronic states (14 atoms): 30 s on 8 vCPUs (AMD EPYC).", "r²SCAN+rVV10 search for saddles and their ends in our DFT code, with the learned potential PET-MAD choosing the steps (158 atoms): 2,207 s on 16 vCPUs (AMD EPYC).", "rev-vdW-DF2 single point of a molecule in our DFT code, with a search for lower electronic states (14 atoms): 22 s on 8 vCPUs (AMD EPYC).", "RPBE single point of a molecule in our DFT code, with a search for lower electronic states (14 atoms): 12 s on 8 vCPUs (AMD EPYC).", "HSE06-D3(BJ) single point of a molecule in our DFT code, with a search for lower electronic states (14 atoms): 49 s on 8 vCPUs (Intel Xeon).", "rev-vdW-DF2 single point in our DFT code, with a search for lower electronic states, 2 runs (144 to 158 atoms): 103 to 135 s each on 16 vCPUs (AMD EPYC, Intel Xeon 6975P-C).", "RPBE single point in our DFT code, with a search for lower electronic states, 2 runs (144 to 158 atoms): 67 to 112 s each on 16 vCPUs (AMD EPYC, Intel Xeon 6975P-C).", "HSE06-D3(BJ) single point in our DFT code, with a search for lower electronic states, 2 runs (144 to 158 atoms): 21 to 25 s each on one H100.", "rev-vdW-DF2 single points on 3 structures in our DFT code, with a search for lower electronic states (158 atoms): 908 s on 16 vCPUs (Intel Xeon).", "RPBE single points on 3 structures in our DFT code, with a search for lower electronic states (158 atoms): 486 s on 16 vCPUs (Intel Xeon).", "HSE06-D3(BJ) single points on 3 structures in our DFT code, with a search for lower electronic states (158 atoms): 73 s on one H100.", "r²SCAN+rVV10 force constants by finite differences in our DFT code, 4 runs (144 to 158 atoms): 810 to 3,114 s each on 16 vCPUs (Intel Xeon).", "r²SCAN+rVV10 force constants by finite differences in our DFT code (14 atoms): 451 s on 8 vCPUs (AMD EPYC).", "search for the lowest product with the learned potential PET-MAD and D3(BJ) (158 atoms): 603 s on 16 vCPUs (AMD EPYC)."]}